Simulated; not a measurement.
{"formula": "Sr3Pb2SnSe6", "space_group": "C2/m", "property": "Mössbauer parameters", "of": {"nucleus": "119Sn"}, "method": {"name": "r²SCAN+rVV10", "program": "dft", "known_error": "In our tests its isomer shifts missed 27 measured ones by 0.12 mm/s on average, and its splittings were typically a quarter off, and too large for tin(II)."}, "notes": ["The parameters are for atoms at rest. Velocities are for the γ ray of 23.87 keV. The splitting has the sign of eQVzz, for the excited level's tabulated quadrupole moment Q of −132 mb (Stone, IAEA, INDC(NDS)-0833, 2021).", "The isomer shift is against CaSnO₃ or SnO₂, from the density at the nucleus by a straight line that is fitted to the measured shifts of 27 sites. How well it ranks similar crystals hasn't been tested.", "Spin–orbit coupling is left out, which can move the gradients at and beside Pb and Sn. In our tests it moved some heavy elements' by next to nothing, and Bi's in Bi₂Se₃ by over half.", "The remaining notes are on the crystal's structure and ground state.", "Without spin–orbit coupling, the gap in r²SCAN+rVV10 of a compound of Pb, Bi or Po can be far wider than the real one, as it is in PbTe and Bi₂Te₃.", "With spin–orbit coupling a gap in r²SCAN+rVV10 is usually too narrow, so it needn't be nearer the real one than the gap without."], "values": {"sites": {"Sn": {"isomer_shift_mm_per_s": 4.02, "quadrupole_splitting_mm_per_s": -0.04, "Vzz_1e21_V_per_m2": 0.43, "asymmetry": 0.23, "Vzz_axis": "at 52° to its shortest bond (to Se)"}}}, "structure": {"cell": {"a": 19.089, "b": 4.369, "c": 8.761, "beta": 103.52}, "sites": [["Sr", "2a", 0, 0, 0], ["Sr", "4i", 0.3331, 0, 0.6668], ["Pb", "4i", 0.3341, 0, 0.1678], ["Sn", "2c", 0, 0, 0.5], ["Se", "4i", 0.1651, 0, 0.5818], ["Se", "4i", 0.1665, 0, 0.0832], ["Se", "4i", 0.4997, 0, 0.7459]], "relaxed_in": "r²SCAN+rVV10", "starting_structure": "a calculated one from the Alexandria database"}, "ground_state": {"method": "r²SCAN+rVV10", "program": "dft", "energy_above_hull_meV_per_atom": 42, "magnetic_order": "none"}, "notes_on_the_results": {"notes": ["By Löwdin's projections, Sn's valence shell holds 1.92 s and 1.58 p electrons, of which the p orbital along the axis of Vzz holds 0.52 electrons, and the two across it 0.53 each on average. These counts move charge from anions to cations, so they compare only between sites with like neighbours, and to about 0.03 electron. In our tests an imbalance of under 0.2 electron followed the gradient poorly. In a few test crystals an s electron was worth about +3.6 mm/s of shift, and a p electron −0.4."]}, "run_times": {"this_property": ["r²SCAN+rVV10 single point with electric field gradients (12 atoms, 120 k-points): 12 s on 16 vCPUs (Intel Xeon).", "r²SCAN+rVV10 single point (12 atoms, 120 k-points): 17 s on 16 vCPUs (Intel Xeon).", "Together these used 7.7 vCPU-minutes."]}}